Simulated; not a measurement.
{"formula": "Ti4SnBiN2", "space_group": "P-6m2", "property": "plasma frequency and Fermi velocity", "method": {"name": "r²SCAN", "program": "The DFT code and BoltzTraP2 26.3.1", "known_error": "In our tests on 28 metals, its plasma frequencies missed the measured ones by 13% in the median and were mostly too high, most of all in the magnets Fe and FeSn, at 1.7 and 2.6 times the measured."}, "notes": ["BoltzTraP2 interpolated the bands from 320 irreducible k-points. The sums over the Fermi surface are at 300 K, without spin–orbit coupling. The plasma frequency is Drude's, unscreened. All electrons are taken to have one mean free path λ, which isn't calculated. Correlations that make electrons heavier are left out."], "values": {"plasma_frequency_eV": 4.85, "rms_fermi_velocity_1e5_m_per_s": 4.76, "resistivity_times_mean_free_path_1e-16_ohm_m2": 10.9, "lowest_plasma_frequency_eV": 2.99, "highest_plasma_frequency_eV": 5.55, "resistivity_times_mean_free_path_along_best_axis_1e-16_ohm_m2": 8.18, "resistivity_times_mean_free_path_along_worst_axis_1e-16_ohm_m2": 31.8}, "structure": {"cell": {"a": 3.239, "c": 13.201}, "sites": [["Ti", "2g", 0, 0, 0.3242], ["Ti", "2h", "1/3", "2/3", 0.1743], ["Sn", "1a", 0, 0, 0], ["Bi", "1d", "1/3", "2/3", 0.5], ["N", "2i", "2/3", "1/3", 0.2504]], "relaxed_in": "r²SCAN", "starting_structure": "a calculated one from the Open Quantum Materials Database"}, "ground_state": {"method": "r²SCAN", "program": "dft", "energy_above_hull_meV_per_atom": 110, "magnetic_order": "none"}, "notes_on_the_results": {"notes": ["The plasma frequency is 5.55 eV in the ab plane and 2.99 along c, with a root mean square of 4.85. On their own k-mesh, these sums have 0.60 states per eV and atom at the Fermi level.", "The resistivity times λ is 8.18 × 10⁻¹⁶ Ω m² in the ab plane and 31.8 along c, with a harmonic mean of 10.9."]}, "run_times": {"this_property": ["r²SCAN single point with band energies, 2 runs (8 atoms, 432 k-points): 21 s (bands at 72 k-points) and 29 s (bands at 132 k-points) on 4 vCPUs (Intel Xeon).", "r²SCAN single point with band energies, 3 runs (8 atoms, 432 k-points, bands at 320 k-points): 12 to 21 s each on 16 vCPUs, summing to 50 s.", "BoltzTraP2, band interpolation and Boltzmann transport, 3 runs (8 atoms): from 8 s (8 bands, 72 irreducible k-points) to 10 s (9 bands, 320 irreducible k-points) on 4 vCPUs (AMD EPYC), summing to 26 s.", "Together these used 18 vCPU-minutes."]}}